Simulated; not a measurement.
{"formula": "Sr2VN3", "space_group": "Cmce", "property": "relaxed structure and formation energy", "method": {"name": "r²SCAN", "program": "dft", "known_error": "On compounds other than oxides and halides in our tests, it missed measured formation enthalpies by 0.06 eV per atom and volumes by 1.6% on average. Its competing phases and elements may have used any of our builds. Put on one zero, their energies agreed within 0.13 meV per atom in nine of ten, but about one magnetic run in fifty ended in another state."}, "notes": ["A learned potential took the relaxation's first steps, and DFT finished it. No distortion of lower symmetry was looked for, except any that an order of spins or orbitals brings, so the crystal may be unstable against one.", "The hull is built from a list of measured and predicted phases of these elements, in the same method. Most of those were relaxed by a learned potential and then loosely by DFT, which in a few left the potential's cell as it was.", "In our tests the cohesive energies of 22 transition metals missed by 0.4 eV per atom on average, and a compound carries its elements' errors in proportion.", "A label such as Sr1 counts that element's sites, in the structure's order.", "The formation energy is relative to fcc Sr (ferromagnetic in r²SCAN, unlike the real metal; the moments lower that metal by about 8 meV per Sr atom), bcc V and N₂ molecules.", "The gap in r²SCAN is typically 20 to 30% too narrow, by our tests."], "values": {"formation_energy_eV_per_atom": -1.355, "energy_above_hull_meV_per_atom": 0, "cohesive_energy_eV_per_atom": 5.13, "band_gap_eV": 1.83, "gap_is_direct": true, "least_direct_gap_eV": 1.83, "density_g_per_cm3": 4.62, "volume_Å3_per_atom": 16.08, "magnetic_order": "none", "dimensions_of_bonding": 3, "is_polar": false, "nearest_neighbours_Å": {"V–N": 1.76, "Sr–N": 2.61}, "neighbours": {"Sr1": "7 N at 2.64 to 3.21 Å and 1 V at 3.17 Å [2 more N at 3.50 Å]", "Sr2": "7 N at 2.61 to 2.89 Å", "V": "4 N (1 at 1.76, 1 at 1.78 and 2 at 1.83 Å) [VN₄ tetrahedron, angles 102 to 113°]", "N1": "2 V at 1.83 Å (152° apart) and 4 Sr (2 at 2.68 and 2 at 3.21 Å)", "N2": "1 V at 1.78 Å and 5 Sr at 2.61 to 2.88 Å", "N3": "1 V at 1.76 Å and 5 Sr at 2.64 to 2.89 Å"}, "shortest_distances_of_other_pairs_Å": {"Sr–Sr": 3.49, "V–V": 3.55}, "lowest_mixture_of_other_formulas": [{"formula": "Sr5V2N6", "space_group": "C2/c", "share_of_atoms": 0.542, "formation_energy_eV_per_atom": -1.184, "structure_is_from": "the Materials Project"}, {"formula": "SrVN2", "space_group": "P2_1/c", "share_of_atoms": 0.333, "formation_energy_eV_per_atom": -1.278, "structure_is_from": "the Materials Project"}, {"formula": "SrN2", "space_group": "I4/mmm", "share_of_atoms": 0.125, "formation_energy_eV_per_atom": -0.654, "structure_is_from": "the Materials Project"}], "energy_above_that_mixture_meV_per_atom": -206}, "structure": {"cell": {"a": 5.702, "b": 11.004, "c": 12.299}, "sites": [["Sr", "8f", 0, 0.0532, 0.1456], ["Sr", "8f", 0, 0.1391, 0.5775], ["V", "8f", 0, 0.2475, 0.3363], ["N", "8e", 0.25, 0.2872, 0.25], ["N", "8f", 0, 0.0893, 0.3664], ["N", "8f", 0, 0.1605, 0.9536]], "relaxed_in": "r²SCAN", "before_relaxation": {"source": "a guess, made by putting other elements into another crystal's structure, and relaxing or resizing it with learned potentials", "space_group": "Cmce", "cell": {"a": 5.728, "b": 11.053, "c": 12.335}, "sites": [["Sr", "8f", 0, 0.0537, 0.1449], ["Sr", "8f", 0, 0.1397, 0.5778], ["V", "8f", 0, 0.2458, 0.3368], ["N", "8e", 0.25, 0.2828, 0.25], ["N", "8f", 0, 0.0876, 0.3678], ["N", "8f", 0, 0.1603, 0.9534]]}}, "notes_on_the_results": {"notes": ["Through its 7 N, Sr1 shares faces with 3 Sr and 1 V, edges with 5 Sr and 2 V, and corners with 7 Sr and 2 V. Through its 7 N, Sr2 shares a face with 1 Sr, edges with 7 Sr and 4 V, and corners with 9 Sr and 1 V. Through its 4 N, V shares a face with 1 Sr, edges with 6 Sr, and corners with 3 Sr and 2 V (V–N–V 152°).", "Another structure of this formula, one from the Materials Project in space group C2/c, is level with the crystal, and has nearly the same volume.", "The relaxed crystal is itself among the listed phases, one built by analogy with a form of Ba₂VN₃.", "No moments survive from a start with parallel spins.", "The band gap is direct, at Γ."]}, "run_times": {"relaxation_and_ground_state": ["The learned potential PET-OMat, first guess at the structure, which DFT may not use (24 atoms): 10 s on 4 vCPUs (Intel Xeon).", "r²SCAN single point (24 atoms, 32 k-points, spin-polarised): 28 s on 4 vCPUs (AMD EPYC).", "r²SCAN single point (24 atoms, 120 k-points): 16 s on 16 vCPUs (AMD EPYC).", "r²SCAN relaxation (24 atoms, 32 k-points, 5 steps): 11 s on 16 vCPUs (AMD EPYC).", "r²SCAN single point with band energies (24 atoms, 24 k-points, bands at 50 k-points): 14 s on 16 vCPUs (AMD EPYC).", "r²SCAN single point with band energies, 3 runs (24 atoms, 24 k-points): from 14 s to 24 s (both of those: bands at 6 k-points) on 4 vCPUs (AMD EPYC), summing to 61 s.", "Together these used 18 vCPU-minutes."]}}